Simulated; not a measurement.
{"formula": "RbLiHo2O4", "space_group": "Cmcm", "property": "effective masses", "method": {"name": "r²SCAN without spin–orbit coupling or phonons, as the bare bands' conductivity masses, averaged over each edge's carriers at 300 K", "program": "Our DFT code and BoltzTraP2 26.3.1"}, "notes": ["A carrier's mass is the harmonic mean over directions.", "The distance to the next band is the least at one k-point, among the states within 0.1 eV of the edge.", "Real 4f levels, which are left out, can lie within the gap, and then take the place of a band edge.", "Coordinates of k are in the reciprocal axes of the conventional cell.", "The remaining notes are on the crystal's structure and ground state.", "Ho is calculated as trivalent, with its 4f electrons held in the core, so their moment and levels are left out. Its PAW file is pslibrary's, regenerated with an added f projector that was set by agreement with VASP.", "The gap in r²SCAN is usually too narrow, but the 4f levels that are left out, above all Pr's and Tb's, can really lie inside a wide gap, and make the real one narrower still."], "caution": "Some of these results are doubtful; see the notes after them.", "structure": {"cell": {"a": 3.429, "b": 11.554, "c": 11.546}, "sites": [["Rb", "4c", 0, 0.0997, 0.25], ["Li", "4c", 0, 0.8185, 0.25], ["Ho", "8f", 0, 0.3654, 0.0585], ["O", "4a", 0, 0, 0], ["O", "4c", 0, 0.398, 0.25], ["O", "8f", 0, 0.2504, 0.5993]], "relaxed_in": "r²SCAN", "starting_structure": "a calculated one from the Alexandria database"}, "values": {"electron_mass_mₑ": 0.73, "electron_masses_by_direction_mₑ": {"along a": 0.42, "along b": 0.96, "along c": 1.4}, "electron_density_of_states_mass_mₑ": 0.81, "effective_density_of_conduction_states_at_300_K_per_cm3": 1.8e+19, "conduction_bottom_at": "zone-boundary point k = (0, 1, 0)", "distance_to_the_next_conduction_band_eV": 0.17, "hole_mass_mₑ": 4.4, "hole_masses_by_direction_mₑ": {"along c": 2.3, "along a": 5.0, "along b": 19}, "hole_density_of_states_mass_mₑ": 7.5, "effective_density_of_valence_states_at_300_K_per_cm3": 5.2e+20, "valence_top_at": "near k = (0, 1, 0.22)", "distance_to_the_next_valence_band_eV": 0.0}, "ground_state": {"method": "r²SCAN", "program": "our DFT code", "energy_above_hull_meV_per_atom": 0, "magnetic_order_without_4f_moments": "none"}, "notes_on_the_results": {"notes": ["The interpolation failed our checks on a uniform k-mesh of 240 points, so these masses are from one of 640, with any finer points near the band edges."], "on_the_method": {"known_error": "We have no test on bands as narrow as its holes', whose masses depend strongly on the functional, and whose real carriers often hop as small polarons."}}, "run_times": {"this_property": ["Our DFT code, r²SCAN single point with band energies, 3 runs (16 atoms, 48 k-points): from 19 s (bands at 54 k-points) to 24 s (bands at 1 k-point) on 4 vCPUs (Intel Xeon), summing to 65 s.", "Our DFT code, r²SCAN single point with band energies, 11 runs (16 atoms, 48 k-points): from 12 s (bands at 124 k-points) to 27 s (bands at 728 k-points) on 16 vCPUs (Intel Xeon), summing to 3.3 min.", "BoltzTraP2, band interpolation and Boltzmann transport (16 atoms, 8 bands, 780 irreducible k-points): 27 s on 4 vCPUs (AMD EPYC).", "BoltzTraP2, band interpolation and Boltzmann transport (16 atoms, 8 bands, 2,218 irreducible k-points): 2.7 min on 32 vCPUs (AMD EPYC).", "Together these used 2.4 vCPU-hours."]}}